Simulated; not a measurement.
{"formula": "NbV6Sn6", "space_group": "P6/mmm", "property": "Bader charges", "method": {"name": "r²SCAN, with Bader's analysis of the density", "program": "our DFT code", "known_error": "In our tests on over 100 crystals, our DFT code's and VASP's mean charges of an element differed by 0.01 e in the median, and by about 0.3 e at most, in perchlorates, where our DFT code's match a calculation with all the electrons."}, "notes": ["Sites are numbered by element in the order of the structure's list, and are given only where an element's atoms differ by 0.05 e or more.", "A Bader charge is not an oxidation state: in a salt it's usually smaller, and in an alloy it also counts how the atoms share the space.", "Our own script averages the atoms' charges, and gives any maximum of the density on a bond between two like atoms of a non-metal or metalloid to those atoms.", "Electrons between the atoms, as in an electride, count as an atom's unless the density has a maximum there.", "The values leave out spin–orbit coupling.", "The remaining notes are on the crystal's structure and ground state.", "r²SCAN puts grey tin, the reference for Sn, about 0.1 eV per atom too far below white tin, the metal (against the real difference in Mehl et al., arXiv:2010.07168). So a metal's formation energy can be about 0.1 eV too high for each Sn atom, as our fit to measured intermetallics also finds, with a wide scatter. That changes its energy above the hull only where elemental Sn is a competing phase.", "r²SCAN can give a metal moments that are too large, or that the real one lacks, and can choose the wrong order."], "caution": "The crystal's structure or ground state is in some doubt; see the notes after the results.", "values": {"mean_charges_e": {"Nb": 0.78, "V": 0.57, "Sn": -0.7}, "charges_of_unlike_sites_e": {"Sn1": -0.91, "Sn2": -0.43, "Sn3": -0.76}, "mean_basin_volumes_Å3": {"Nb": 18.1, "V": 12.4, "Sn": 23.8}}, "structure": {"cell": {"a": 5.416, "c": 9.266}, "sites": [["Nb", "1a", 0, 0, 0], ["V", "6i", 0.5, 0, 0.2479], ["Sn", "2c", "1/3", "2/3", 0], ["Sn", "2d", "1/3", "2/3", 0.5], ["Sn", "2e", 0, 0, 0.3077]], "relaxed_in": "r²SCAN", "starting_structure": "a guess, made by putting other elements into another crystal's structure, and relaxing or resizing it with learned potentials"}, "ground_state": {"method": "r²SCAN", "program": "our DFT code", "energy_above_hull_meV_per_atom": 14, "magnetic_order": "ferrimagnetic"}, "notes_on_the_results": {"notes": ["The remaining notes are on the crystal's structure and ground state.", "In its magnetic order, a distortion strains the crystal by up to 0.3%, which is averaged out in the structure that is given."]}, "run_times": {"this_property": ["Our DFT code, r²SCAN single point with Bader charges (13 atoms, 600 k-points, spin-polarised): 1.9 min on 16 vCPUs (Intel Xeon)."]}}